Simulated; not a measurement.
{"formula": "AgPuBr4", "space_group": "C2/m", "property": "effective masses", "method": {"name": "r²SCAN+rVV10 without spin–orbit coupling or phonons, as the bare bands' conductivity masses, averaged over each edge's carriers at 300 K", "program": "The DFT code and BoltzTraP2 26.3.1"}, "notes": ["The layers lie in the bc plane.", "A carrier's mass is the harmonic mean over directions.", "The distance to the next band is the least at one k-point, among the states within 0.1 eV of the edge.", "The masses are averaged over magnetic domains.", "The moments are held in their order, which a real crystal may have lost at 300 K. Another order, even of nearly the same energy, can halve or double a heavy mass.", "Values are capped at 50 mₑ. A heavier mass is only rough, and the interpolation's noise can make it far too light.", "In reality an actinide's 5f bands are much changed by spin–orbit coupling and by correlation, which are left out, so the figures for any edge that is made of them are only a rough guide.", "The remaining notes are on the crystal's structure and ground state.", "A partly filled 5f shell has several states in r²SCAN, and a calculation can end in one that is up to 0.1 eV per atom above the lowest, with another gap and another ranking of the magnetic orders.", "r²SCAN puts the filled 5f levels of plutonium too high and the empty ones too low, so the real gap may be much wider than r²SCAN's, as it was by 1.5 to 2 eV in our tests of three dioxides.", "With spin–orbit coupling a gap in r²SCAN+rVV10 is usually too narrow, so it needn't be nearer the real one than the gap without.", "r²SCAN+rVV10 can choose the wrong magnetic order, or give one to a crystal that really has none."], "caution": "Some of these results are doubtful; see the notes after them.", "structure": {"cell": {"a": 14.168, "b": 4.269, "c": 6.853, "beta": 116.26}, "sites": [["Ag", "2a", 0, 0, 0], ["Pu", "2d", 0, 0.5, 0.5], ["Br", "4i", 0.1335, 0, 0.4763], ["Br", "4i", 0.3764, 0, 0.0435]], "relaxed_in": "r²SCAN+rVV10", "starting_structure": "a calculated one from the Alexandria database"}, "values": {"electron_mass_mₑ": "over 50", "electron_masses_by_direction_mₑ": {"along a": 48, "along b": "over 50", "normal to the ab plane": "over 50"}, "electron_mass_within_layers_mₑ": "over 50", "electron_density_of_states_mass_mₑ": 22, "effective_density_of_conduction_states_at_300_K_per_cm3": 2.6e+21, "distance_to_the_next_conduction_band_of_its_spin_eV": 0.12, "hole_mass_mₑ": "over 50", "hole_masses_by_direction_mₑ": {"along c": "over 50", "along b": "over 50", "normal to the bc plane": "over 50"}, "hole_mass_within_layers_mₑ": "over 50", "hole_density_of_states_mass_mₑ": 28, "effective_density_of_valence_states_at_300_K_per_cm3": 3.7e+21, "distance_to_the_next_valence_band_of_its_spin_eV": 0.07}, "ground_state": {"method": "r²SCAN+rVV10", "program": "dft", "energy_above_hull_meV_per_atom": 46, "magnetic_order": "antiferromagnetic"}, "notes_on_the_results": {"notes": ["Electrons: 48.3 mₑ along a, 58 along b and 1100 normal to the ab plane, with a harmonic mean of 77. Within the layers the mass runs from 58 mₑ along b to 200 along c, with a harmonic mean of 90. Their density-of-states mass, with all bands and valleys, is 22.1 mₑ. At the edge's own wavevector, the next band of its spin lies 0.20 eV higher. Among the states within 0.1 eV of the edge, that vertical distance falls to about 0.12 eV.", "Holes: 210 mₑ along c, 300 along b and 2300 normal to the bc plane, with a harmonic mean of 350. Within the layers the mass runs from 210 mₑ along c to 300 along b, with a harmonic mean of 250. Their density-of-states mass, with all bands and valleys, is 27.7 mₑ. At the edge's own wavevector, the next band of its spin lies 0.07 eV lower. Among the states within 0.1 eV of the edge, that vertical distance is no smaller.", "The gap of these bands, 1.02 eV, is well under HSE06's, 2.80, so their edges may be other states than the real ones, or have other shapes.", "The magnetic cell is twice as large as the crystal's primitive cell. That folds the bands, so the next band can be the same one, brought from another wavevector.", "The remaining notes are on the crystal's structure and ground state.", "The ground state's moments on plutonium are the spins alone, without the orbital moments that spin–orbit coupling brings. The real moments on plutonium, and their order, may be quite different, or they may vanish."], "on_the_method": {"known_error": "We have no test on magnets or on bands as narrow as its electrons' and holes', whose masses depend strongly on the functional, and whose real carriers often hop as small polarons."}}, "run_times": {"this_property": ["r²SCAN+rVV10 single point with band energies, 4 runs (12 atoms, 96 k-points, spin-polarised): from 3.2 min to 3.9 min (both of those: bands at 320 k-points) on 16 vCPUs (Intel Xeon), summing to 14 min.", "BoltzTraP2, band interpolation and Boltzmann transport (12 atoms, 12 bands, 149 irreducible k-points): 5 s on 4 vCPUs (Intel Xeon).", "Together these used 3.7 vCPU-hours."]}}